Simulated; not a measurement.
{"conductor": "Ru (hcp)", "space_group": "P6_3/mmc (194)", "shape": "a free-standing (0001) film", "atoms_in_the_bare_cut's_repeat": "Ru3", "cover_on_the_upper_face": "H", "nominal_thickness_nm_at_r²SCAN's_lattice": 0.64, "series": ["The (0001) films of Ru (hcp), with H on the upper face", "Covers on the 0.64 nm (0001) film of Ru (hcp)"], "about": "The ballistic conductance counts the channels that are open along the current, with the atoms at rest. It's the most that this perfect periodic structure could pass, with ideal contacts, and isn't a resistivity: a real line conducts far less once it's longer than a mean free path, and roughness can scatter its surface's states most.", "method": "Plane-wave PAW DFT in VASP, in r²SCAN, PBEsol and RPBE, at 450 eV, with the datasets H and Ru_pv, about 13 Å of vacuum and no dipole correction. The structure is r²SCAN's, and in PBEsol and RPBE it's scaled evenly to that method's own bulk volume, without being relaxed again. The self-consistent run, which gives the work function, has a Gaussian smearing of 0.06 eV, and k-points that span 60 Å or more. In its fixed potential we took the bands and their slopes at 1394 k-points in r²SCAN, on a mesh that is 3 times as fine near the Fermi level. Our own script then continued each level linearly across its cell of that mesh, found the chemical potential at 300 K, and averaged the number of open channels over the electrons' energies. The bulk's values are calculated likewise, along the same direction. The nominal thickness is that of a layer that holds the conductor's atoms at the bulk's mean volume for an atom. The adsorption energy is over the bare film and half of a molecule of H2, at 0 K and with no zero-point energy, so a negative one binds. 1 fΩ m² is 10⁻¹⁵ Ω m², and one quantum is 77.5 µS.", "structure_found_by": "It's a flat cut through the crystal. It keeps r²SCAN's bulk lattice along its plane, in the shortest repeat. PBEsol relaxed all its atoms, both as cut and from a shaken start with no symmetry. The shaken one ended no lower, to within 4 meV, so r²SCAN then relaxed the other. Longer repeats and other packings weren't searched, so it needn't be the lowest form, and a real film might reconstruct or break up. One H atom in each 2 of those repeats was then set on the upper face at 6 places in turn, and the whole film was shaken and relaxed in PBEsol. Those ended up to 0.03 eV apart, and r²SCAN relaxed the lowest, in any symmetry that it nearly had and that cost it no energy. It did the same for the next that was over 0.02 eV higher, and this is the lower of the two. Other coverages, other orders and starts beneath the face weren't tried. The cover has one atom in every 2 repeats of the bare film, or 7.9 per nm². It's perfectly ordered, so it changes the bands but scatters nothing. Its atoms lie 2.7 Å apart, in rows that are 4.7 Å apart and run at 60° to [11-20] and 30° to [1-100]. r²SCAN's relaxation has 0.1 eV of smearing, and k-points that span 40 Å or more. With those it also tried a start with parallel moments and one with mixed signs. No moment of 0.1 μB stayed that lowers the cell by 3 meV, so the final runs start with no spin.", "tests": "Our sums gave free electrons' exact conductance within 1% in one, two and three dimensions, but they can miscount at a node or a small gap, usually upwards, unless the mesh there is very fine. Several metals' bulk conductances are within about 1% of those that a second code, our DFT code, gave by another method, and CoSi's and CuAl2's within 3%. A finer mesh moved most tested bulks' by at most about 1%. In seven films, of Cu, Ru, Mo, NiAl, MoP, CoSi and NbAs, a cutoff of 600 eV, 5 Å more vacuum, denser k-points or a finer mesh for the bands moved r²SCAN's conductance by at most 1.1%, its excess energy by 0.4% and its work function by 0.03 eV (0.7%). ", "lab_check": "The conductance hasn't been checked against measurements. The work functions missed our check, on 24 clean faces of ten elements, in films of 1.5 nm or more, against Derry, Kern and Worth's recommended values (as arXiv:1902.07811 quotes them). On average r²SCAN's were 0.28 eV (5.9%) off, PBEsol's 0.20 eV (4.2%) and RPBE's 0.41 eV (8.7%), mostly too low, where our mark was 5%. Their changes between faces were 38 to 43% off, against a mark of 35%, though about 89% had the right sign.", "results": {"r²SCAN": {"ballistic_conductance_along": {"[11-20]": {"in_quanta_of_2e2_over_h_per_nm_of_width": 11.7, "per_area_of_the_cross_section_per_fOhm_m2": 1.42, "the_bulk's_per_fOhm_m2": 1.46, "over_the_bulk's": 0.971, "over_the_bare_film's": 0.862, "quanta_with_the_chemical_potential_shifted_by_eV": {"-0.2": 10.4, "-0.1": 11.2, "+0.1": 12.1, "+0.2": 12.4}, "conductivity_over_the_bulk's_if_all_states_had_one_lifetime": 0.753}, "[1-100]": {"in_quanta_of_2e2_over_h_per_nm_of_width": 12.6, "per_area_of_the_cross_section_per_fOhm_m2": 1.53, "the_bulk's_per_fOhm_m2": 1.41, "over_the_bulk's": 1.09, "over_the_bare_film's": 0.955, "quanta_with_the_chemical_potential_shifted_by_eV": {"-0.2": 11.5, "-0.1": 12.1, "+0.1": 12.6, "+0.2": 12.7}, "conductivity_over_the_bulk's_if_all_states_had_one_lifetime": 0.853}}, "density_of_states_at_the_chemical_potential_per_eV_and_atom_of_the_conductor": 0.93, "the_bulk's_density_of_states": 0.771, "mean_of_the_two_faces'_work_functions_eV": 5.04, "adsorption_energy_eV_per_atom": -0.55}, "PBEsol": {"lengths_scaled_by": 0.9942, "ballistic_conductance_along": {"[11-20]": {"in_quanta_of_2e2_over_h_per_nm_of_width": 11.8, "per_area_of_the_cross_section_per_fOhm_m2": 1.44, "the_bulk's_per_fOhm_m2": 1.47, "over_the_bulk's": 0.98, "over_the_bare_film's": 0.865, "quanta_with_the_chemical_potential_shifted_by_eV": {"-0.2": 10.5, "-0.1": 11.4, "+0.1": 12.2, "+0.2": 12.7}, "conductivity_over_the_bulk's_if_all_states_had_one_lifetime": 0.759}, "[1-100]": {"in_quanta_of_2e2_over_h_per_nm_of_width": 12.7, "per_area_of_the_cross_section_per_fOhm_m2": 1.55, "the_bulk's_per_fOhm_m2": 1.42, "over_the_bulk's": 1.09, "over_the_bare_film's": 0.953, "quanta_with_the_chemical_potential_shifted_by_eV": {"-0.2": 11.7, "-0.1": 12.2, "+0.1": 12.8, "+0.2": 12.9}, "conductivity_over_the_bulk's_if_all_states_had_one_lifetime": 0.861}}, "density_of_states_at_the_chemical_potential_per_eV_and_atom_of_the_conductor": 0.941, "the_bulk's_density_of_states": 0.777, "mean_of_the_two_faces'_work_functions_eV": 5.14, "adsorption_energy_eV_per_atom": -0.71}, "RPBE": {"lengths_scaled_by": 1.0099, "ballistic_conductance_along": {"[11-20]": {"in_quanta_of_2e2_over_h_per_nm_of_width": 11.7, "per_area_of_the_cross_section_per_fOhm_m2": 1.4, "the_bulk's_per_fOhm_m2": 1.43, "over_the_bulk's": 0.974, "over_the_bare_film's": 0.865, "quanta_with_the_chemical_potential_shifted_by_eV": {"-0.2": 10.5, "-0.1": 11.1, "+0.1": 12.1, "+0.2": 12.6}, "conductivity_over_the_bulk's_if_all_states_had_one_lifetime": 0.747}, "[1-100]": {"in_quanta_of_2e2_over_h_per_nm_of_width": 12.6, "per_area_of_the_cross_section_per_fOhm_m2": 1.51, "the_bulk's_per_fOhm_m2": 1.38, "over_the_bulk's": 1.09, "over_the_bare_film's": 0.956, "quanta_with_the_chemical_potential_shifted_by_eV": {"-0.2": 11.6, "-0.1": 12.0, "+0.1": 12.6, "+0.2": 12.8}, "conductivity_over_the_bulk's_if_all_states_had_one_lifetime": 0.846}}, "density_of_states_at_the_chemical_potential_per_eV_and_atom_of_the_conductor": 1.03, "the_bulk's_density_of_states": 0.845, "mean_of_the_two_faces'_work_functions_eV": 4.86, "adsorption_energy_eV_per_atom": -0.38}}, "agreement_on_the_conductance_per_area": {"[11-20]": {"range_across_methods_as_percent_of_their_mean": 3, "it_is": "within 3% of the bulk's in at least one method"}, "[1-100]": {"range_across_methods_as_percent_of_their_mean": 3, "it_is": "above the bulk's in every method"}}, "inside_the_film": {"about": "In r²SCAN. The shares of the conductance along [11-20] weigh each state by its projections on the atoms' spheres, which favour d orbitals.", "layers": 3, "spacings_of_the_top_layers_in_the_bulk_and_here_A": [[2.132, 2.083], [2.132, 2.054]], "the_cover": {"atoms_per_nm2": 7.9, "height_over_the_conductor's_highest_atom_A": 1.04, "bonds_within_1.25_times_its_shortest_A": {"Ru": [1.87, 1.87, 1.93]}, "percent_of_the_conductance": 0.4}, "percent_of_the_conductance_by_layer_from_the_top": [["Ru2", 37.2], ["Ru2", 26.2], ["Ru2", 36.2]]}, "structure_in_r²SCAN": {"repeat_A": [[4.063, 2.3458, 0.0], [-1.3543, 2.3458, 0.0]], "currents'_directions": {"[11-20]": [1.0, 0.0, 0.0], "[1-100]": [0.0, -1.0, 0.0]}, "atoms_A": [["Ru", 1.459, 0.844, 7.612], ["Ru", 2.814, 1.626, 9.656], ["Ru", 1.474, 0.853, 11.74], ["Ru", 2.812, 3.189, 7.613], ["Ru", 4.172, 3.974, 9.677], ["Ru", 2.811, 3.188, 11.76], ["H", 0.074, 0.045, 12.8]]}, "run_times": ["r²SCAN relaxation of a bulk crystal, in VASP, 2 runs (2 atoms): 24 to 67 s each on 16 vCPUs (AMD EPYC).", "r²SCAN bands of a bulk crystal, in VASP (2 atoms): 178 s on 16 vCPUs (AMD EPYC).", "PBEsol relaxation of a bulk crystal, in VASP, 2 runs (2 atoms): 9 to 29 s each on 16 vCPUs (AMD EPYC).", "PBEsol bands of a bulk crystal, in VASP (2 atoms): 74 s on 16 vCPUs (AMD EPYC).", "RPBE relaxation of a bulk crystal, in VASP, 2 runs (2 atoms): 18 to 44 s each on 16 vCPUs (AMD EPYC, Intel Xeon).", "RPBE bands of a bulk crystal, in VASP (2 atoms): 67 s on 16 vCPUs (AMD EPYC).", "PBEsol relaxation of a film, in VASP, 10 runs (3 to 7 atoms): 26 to 631 s each on 16 vCPUs (AMD EPYC, Intel Xeon).", "r²SCAN relaxation of a film, in VASP, 3 runs (3 to 7 atoms): 100 to 365 s each on 16 vCPUs (AMD EPYC, Intel Xeon).", "r²SCAN single point of a film, in VASP, 7 runs (3 to 7 atoms): 81 to 499 s each on 16 vCPUs (AMD EPYC, Intel Xeon).", "r²SCAN bands of a film, in VASP, 2 runs (3 to 7 atoms): 605 to 4,439 s each on 16 vCPUs (AMD EPYC).", "r²SCAN single point of a bulk crystal, in VASP (2 atoms): 41 s on 16 vCPUs (AMD EPYC).", "PBEsol bands of a film, in VASP, 2 runs (3 to 7 atoms): 236 to 1,413 s each on 16 vCPUs (AMD EPYC, Intel Xeon).", "PBEsol single point of a bulk crystal, in VASP (2 atoms): 17 s on 16 vCPUs (AMD EPYC).", "RPBE bands of a film, in VASP, 2 runs (3 to 7 atoms): 263 to 1,931 s each on 16 vCPUs (AMD EPYC).", "RPBE single point of a bulk crystal, in VASP (2 atoms): 25 s on 16 vCPUs (Intel Xeon).", "PBEsol relaxation of a film, in VASP, which ended unfinished (7 atoms): 1,101 s on 16 vCPUs (AMD EPYC).", "r²SCAN relaxation of a molecule, in VASP, 2 runs (2 atoms): 26 to 31 s each on 16 vCPUs (AMD EPYC).", "r²SCAN single point of a molecule, in VASP (2 atoms): 12 s on 16 vCPUs (AMD EPYC).", "PBEsol single point of a film, in VASP (3 atoms): 111 s on 16 vCPUs (AMD EPYC).", "PBEsol relaxation of a molecule, in VASP, 2 runs (2 atoms): 6 to 11 s each on 16 vCPUs (AMD EPYC, Intel Xeon).", "PBEsol single point of a molecule, in VASP (2 atoms): 7 s on 16 vCPUs (AMD EPYC).", "RPBE single point of a film, in VASP (3 atoms): 42 s on 16 vCPUs (AMD EPYC).", "RPBE relaxation of a molecule, in VASP, 2 runs (2 atoms): 6 to 25 s each on 16 vCPUs (AMD EPYC).", "RPBE single point of a molecule, in VASP (2 atoms): 8 s on 16 vCPUs (AMD EPYC)."]}